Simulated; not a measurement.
{"formula": "TiC", "space_group": "Fm-3m", "property": "dilute substitutional solute", "of": {"solute": "Hf", "on_the_site_of": "Ti"}, "method": {"name": "r²SCAN supercell, relaxed in a fixed cell and corrected for its strain", "program": "dft", "known_error": "In pure non-magnetic metals, plain r²SCAN missed 22 measured heats of solution by 0.13 eV on average and up to 0.5, 32 changes of volume by 0.6 Å³ and up to 3.8, with transition metals' the worst, and 18 bindings with a vacancy by 0.07 eV and up to 0.2, and all three heats at saturation were 0.3 to 0.7 eV too high; no compound was checked."}, "notes": ["One atom of Hf took the place of one of Ti in a supercell of 72 atoms that repeats every 9.7 Å, and the atoms were relaxed in the fixed cell.", "No site between the atoms was calculated. Each relaxation kept its starting symmetry, so a lower form with less would have been missed. Zero-point motion and the entropy of vibrations are left out."], "values": {"replaces": "Ti", "heat_of_solution_from_its_element_eV": -1.72, "chemical_potential_of_the_replaced_atom_for_that_heat_from_its_element_eV": -1.96, "heat_of_solution_at_saturation_eV": 0.45, "change_of_volume_Å3_per_solute_atom": 5.2, "strongest_binding_with_a_neighbouring_vacancy_that_is_not_rare_at_that_chemical_potential_eV": 0.0, "that_vacancy_is_of": "C"}, "structure": {"cell": {"a": 4.328}, "sites": [["Ti", "4a", 0, 0, 0], ["C", "4b", 0.5, 0.5, 0.5]], "relaxed_in": "r²SCAN", "starting_structure": "a measured one from the Crystallography Open Database"}, "ground_state": {"method": "r²SCAN", "program": "dft", "energy_above_hull_meV_per_atom": 0, "magnetic_order": "none"}, "notes_on_the_results": {"notes": ["Its heat of solution on Ti is −1.72 eV, counted from hcp Hf (space group P6_3/mmc), so dissolving it gives off heat. That is for the growth of the host that favours the solute most, with a chemical potential, counted from the element at 0 K, of −1.96 eV for Ti, in equilibrium with elemental C. At saturation the heat on Ti is 0.45 eV, with chemical potentials, counted from the elements at 0 K, of −1.24 eV for Hf and −1.03 eV for Ti, in equilibrium with solid HfC from the Materials Project. The higher that is, the less dissolves there. The other elements' sites weren't calculated, and may be cheaper.", "Relaxing moves the nearest atoms: 6 C by 0.05 Å outwards on average. By the cell's stress and the host's bulk modulus, each atom of Hf would swell the crystal by 5.2 Å³, or 51% of a mean atom's volume. For the fixed cell's strain, 0.02 eV has been taken off its energy there. No moment was put on the solute.", "Its binding energy with a vacancy of C at 2.16 Å is 0.00 eV, which is too little to tell from none. There the Hf, which is on Ti, moves 0.02 Å away from the empty site. With other neighbours it is 0.05 eV for Ti at 3.06 Å. Each is counted from the solute and the vacancy in cells of their own, with every cell corrected for its strain. A lone vacancy takes 0.71 eV on C and 7.42 eV on Ti, in the growth for which the heat of solution is given. A kind that takes over 0.3 eV more than the cheapest is rare, and its binding doesn't count."]}, "run_times": {"this_property": ["Choice of a supercell: 4 s on 16 vCPUs (Intel Xeon).", "r²SCAN single point, 3 runs (2 atoms, 7,776 k-points): 40 to 48 s each on 4 vCPUs, summing to 2.3 min.", "r²SCAN single point, 10 runs: from 25 s (71 atoms, 3×3×3 k-mesh, spin-polarised) to 6.2 min (71 atoms, 6×6×6 k-mesh) on 16 vCPUs, summing to 22 min.", "r²SCAN relaxation in a fixed cell, 10 runs (3×3×3 k-mesh): from 17 s to 1.8 min (both of those: 72 atoms, 4 steps) on 16 vCPUs, summing to 7.2 min.", "Together these used 7.9 vCPU-hours.", "Its runs, timed or not, include those on the perfect crystal, but not any shared ones behind its elements' energies and its competing phases."]}}